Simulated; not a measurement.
{"formula": "HfMo2O8", "space_group": "P-31c", "property": "point defect", "of": {"defect": "Al on Hf's site", "site": ["Hf", "2b", 0, 0, 0]}, "method": {"name": "r²SCAN+rVV10 supercell at one k-point, searched from several starting structures in PBEsol, corrected for its size, and set against HSE06's band edges", "program": "VASP 6.6.1, with our DFT code for the band edges and the permittivity, and pydefect 0.10.1 for the correction", "known_error": "Twenty-four acceptors' levels were 0.26 eV from measured ones on average, and mostly too deep; formation energies were 0.5 eV off for Schottky and Frenkel pairs, nearly all in halides, and a like calculation of neutral oxygen vacancies was 0.8 eV off."}, "notes": ["Only the nearest neighbours are listed, so longer bonds may be left out.", "The remaining notes are on the crystal's structure and ground state.", "A real form can lie above another if it is made at high pressure or temperature. DFT can also misrank two forms, as r²SCAN puts rutile above anatase, and hcp Co above bcc.", "In a wide-gap oxide of Ti, V, Nb, Ta, Mo or W, the gap in r²SCAN+rVV10 is typically 0 to 15% below the measured edge of absorption, by our tests."], "caution": "Some of these results are doubtful; see the notes after them.", "structure": {"cell": {"a": 10.069, "c": 11.401}, "sites": [["Hf", "2b", 0, 0, 0], ["Hf", "4f", "1/3", "2/3", 0.0296], ["Mo", "12i", 0.0166, 0.3429, 0.6529], ["O", "12i", 0.0052, 0.1693, 0.1047], ["O", "12i", 0.0514, 0.3643, 0.8001], ["O", "12i", 0.1634, 0.4966, 0.1307], ["O", "12i", 0.1618, 0.5008, 0.5721]], "relaxed_in": "r²SCAN+rVV10", "starting_structure": "a calculated one from the Materials Project"}, "values": {"stable_charges": null, "transition_levels": null}, "ground_state": {"method": "r²SCAN+rVV10", "program": "our DFT code", "energy_above_hull_meV_per_atom": 22, "magnetic_order": "none"}, "notes_on_the_results": {"notes": ["Charges from +1 to −1 were calculated, in a supercell of 66 atoms whose images lie 10.1 Å apart. There, at one mean-value k-point, away from Γ, VASP relaxed ten defect structures with PBEsol, and then, with r²SCAN+rVV10, the best at each charge that the defect held. A relaxation stops, often at its first step in the second functional, once it is predicted to gain under 4 meV more in the first or 8 meV in the second, and that gain is counted. One that runs out of steps may have up to 50 meV left. The size correction (after Kumagai and Oba) uses a static permittivity of 7.2 to 13.3 by axis. Of two sites it is on the one that is lowest at a charge of −1, by 0.07 eV in PBEsol. Its other charges were started only there, and on another site its levels may differ.", "The band edges are HSE06's, by our DFT code, 4.7 eV apart. Aligned by the mean electrostatic potential, HSE06's valence-band top lies 0.67 eV below r²SCAN+rVV10's, and its conduction-band bottom 0.38 eV above r²SCAN+rVV10's, whose gap is 3.62 eV with the supercell's settings. These values leave out spin–orbit coupling, which narrows the ground state's gap by 0.07 eV. Unless it is said below, a deep level stays put while those edges move, so its depth changes by that edge's shift.", "The defect's levels aren't settled, since at a charge of +1 the whole cell rearranged. Started from the same rearrangement, the perfect supercell gains nothing that matters in PBEsol, so the rearrangement is the defect's own, and reaches too far for this cell.", "The study goes on without counting those runs of the defect, so none of the numbers below is settled. As the Fermi level rises through the gap, the defect's charge goes from 0 to −1. (0/−1) lies 1.16 eV above the valence-band top and 3.51 eV below the conduction-band bottom: its hole traps itself on a single O (one with 1 Al and 1 Mo neighbours). That comes from the closed shell's own orbital, counted from the band edge, which avoids the self-interaction that spreads such a carrier. This level moves with that edge, so HSE06's shift is no part of its depth.", "At a charge of −1, it has 6 O at 1.91 Å, where Hf had 6 O at 2.06 Å. At a charge of 0 the defect has the trapped hole. 49% of its orbital is on one O, with 34% in all on three more O nearby. The first O's bond to Mo, of 1.76 Å, lengthens by 0.09 Å, and its bond to Al, of 1.91 Å, lengthens by 0.04 Å. Farther out, one O at 2.65 Å moves most, by 0.19 Å inwards.", "Formation energy, not settled: 1.25 eV with the Fermi level in mid-gap (2.43 eV at the valence-band top and −1.08 eV at the conduction-band bottom), under the conditions of growth that favour the defect most, with chemical potentials, counted from the elements at 0 K, of −6.77 eV for Al and −9.39 eV for Hf, in equilibrium with O₂ gas at 1000 K and 1 bar, solid HfO₂ from the Materials Project and solid Al₂O₃ from the Materials Project. Where the energy is below zero, the defect would form until it had moved the Fermi level. These energies put the crystal 19 meV per atom above its competing phases of other formulas, which is within the functional's error, so it is taken as level with them, which narrows the chemical potentials' range or fixes them.", "At a charge of 0 the defect can capture an electron from the conduction-band bottom, which frees 3.51 eV. Its luminescence isn't settled, since its levels aren't, so these numbers are only for information. The atoms then move, by 2.6 amu^½ Å in mass-weighted distance, and give 0.87 eV to phonons, so the emission peaks at 2.64 eV. Of that relaxation, 0.28 eV is the correction for the cell's size, mostly for the ions' polarisation beyond it. The motion and its forces are only those within the cell. By the forces that set off that motion, the phonons' mean energy is 79 meV, and so the Huang–Rhys factor is 11. That makes the band 0.62 eV wide at half its height in the cold, and 0.65 eV at 300 K. The two states' parabolas cross 2.0 eV up, which is the classical barrier to capture without light. Any error in HSE06's gap passes into these energies.", "At a charge of +1 at least one starting structure didn't settle, or rearranged the whole cell, and is left out.", "These further numbers aren't settled. A state at a charge of +1 isn't counted, since the whole cell rearranged. If it is counted, then by r²SCAN+rVV10's own states, at +1, 0 and −1, without the trapped one, (+1/−1) lies 0.93 eV above the valence-band top.", "The remaining notes are on the crystal's structure and ground state.", "The crystal lies 22 meV per atom above another structure of this formula, one from the Materials Project in space group C2/c."]}, "run_times": {"this_property": ["Our DFT code, r²SCAN single point (66 atoms, 12 k-points): 25 s on 4 vCPUs (AMD EPYC).", "Our DFT code, r²SCAN single point (66 atoms, 4×4×4 k-mesh): 26 s on 16 vCPUs (AMD EPYC).", "Our DFT code, r²SCAN single point with band energies, 3 runs (66 atoms): from 20 s (12 k-points, bands at 10 k-points) to 33 s (12 k-points, bands at 13 k-points) on 16 vCPUs (AMD EPYC), summing to 75 s.", "Our DFT code, HSE06 single point with band energies (66 atoms, 2×2×2 k-mesh, bands at 1 k-point): 5.0 min on 32 vCPUs (AMD EPYC).", "Our DFT code, r²SCAN DFPT Γ-point phonons, permittivity and Born charges with their ground state (66 atoms, 12 k-points, further k-points of its own for the field's response): 7.9 min on 16 vCPUs (AMD EPYC).", "pydefect, finite-size charge corrections, 15 runs: 2 to 4 s each on 4 vCPUs (AMD EPYC), summing to 46 s.", "Its runs, timed or not, include those on the perfect crystal, and any on an element, but not those behind its hull of competing phases."]}}